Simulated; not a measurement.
{"formula": "YbSe2", "space_group": "P4/nmm", "property": "Bader charges", "method": {"name": "r²SCAN, with Bader's analysis of the density", "program": "our DFT code", "known_error": "In our tests on over 100 crystals, our DFT code's and VASP's mean charges of an element differed by 0.01 e in the median, and by about 0.3 e at most, in perchlorates, where our DFT code's match a calculation with all the electrons."}, "notes": ["Sites are numbered by element in the order of the structure's list, and are given only where an element's atoms differ by 0.05 e or more.", "A Bader charge is not an oxidation state: in a salt it's usually smaller, and in an alloy it also counts how the atoms share the space.", "Our own script averages the atoms' charges, and gives any maximum of the density on a bond between two like atoms of a non-metal or metalloid to those atoms.", "Electrons between the atoms, as in an electride, count as an atom's unless the density has a maximum there.", "The values leave out spin–orbit coupling.", "The remaining notes are on the crystal's structure and ground state.", "r²SCAN binds trivalent Yb too weakly, by about 0.6 eV for each Yb atom beyond its usual error, and divalent YbCl₂ by 0.4, in our tests against measurement. It also puts Yb's filled 4f levels too high, which narrows the gap of a compound of divalent Yb or closes it.", "r²SCAN can give a metal moments that are too large, or that the real one lacks, and can choose the wrong order."], "caution": "The crystal's structure or ground state is in some doubt; see the notes after the results.", "structure": {"origin_choice": 2, "cell": {"a": 3.977, "c": 8.625}, "sites": [["Yb", "2c", 0.25, 0.25, 0.2897], ["Se", "2a", 0.75, 0.25, 0], ["Se", "2c", 0.25, 0.25, 0.6331]], "relaxed_in": "r²SCAN", "starting_structure": "a calculated one from the Materials Project"}, "values": {"mean_charges_e": {"Yb": 1.72, "Se": -0.86}, "charges_of_unlike_sites_e": {"Se1": -0.46, "Se2": -1.26}, "mean_basin_volumes_Å3": {"Yb": 15.1, "Se": 26.5}}, "ground_state": {"method": "r²SCAN", "program": "our DFT code", "energy_above_hull_meV_per_atom": 40, "magnetic_order": "ferromagnetic", "kind_of_order_is_decided_in_this_method": false}, "notes_on_the_results": {"notes": ["The remaining notes are on the crystal's structure and ground state.", "Learned potentials relaxed some other structures of this formula and put them higher, and DFT didn't calculate them, so one may still be lower.", "A distortion to a lower symmetry strains the crystal by up to 0.4%, which is averaged out in the structure that is given.", "With an open 4f shell on Yb, the crystal may really have a gap: in our tests r²SCAN left none in NaYbS₂, to which HSE06 gave 2.2 eV.", "Spin–orbit coupling takes the ground state's density of states at the Fermi level from 1.48 to 2.84 per eV per atom. So large a change may come from a sharp peak, and is then unreliable.", "Spin–orbit coupling takes the ground state's largest spin moment from 0.53 to 0.34 μB."]}, "run_times": {"this_property": ["Our DFT code, r²SCAN single point with Bader charges (6 atoms, 648 k-points, spin-polarised): 1.9 min on 4 vCPUs (AMD EPYC)."]}}